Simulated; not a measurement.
{"formula": "Sn3(AsO4)F3", "space_group": "R3", "property": "Mössbauer parameters", "of": {"nucleus": "119Sn"}, "method": {"name": "r²SCAN", "program": "dft", "known_error": "In our tests its isomer shifts missed 27 measured ones by 0.12 mm/s on average, and its splittings were typically a quarter off, and too large for tin(II)."}, "notes": ["The parameters are for atoms at rest. Velocities are for the γ ray of 23.87 keV. The splitting has the sign of eQVzz, for the excited level's tabulated quadrupole moment Q of −132 mb (Stone, IAEA, INDC(NDS)-0833, 2021).", "The isomer shift is against CaSnO₃ or SnO₂, from the density at the nucleus by a straight line that is fitted to the measured shifts of 27 sites. How well it ranks similar crystals hasn't been tested.", "Spin–orbit coupling is left out, which can move the gradients at and beside Sn. In our tests it moved some heavy elements' by next to nothing, and Bi's in Bi₂Se₃ by over half.", "The remaining notes are on the crystal's structure and ground state.", "The gap in r²SCAN is typically 20 to 30% too narrow, by our tests."], "structure": {"cell": {"a": 12.159, "c": 4.744}, "sites": [["Sn", "9b", 0.0938, 0.5454, 0], ["As", "3a", 0, 0, 0.8371], ["O", "3a", 0, 0, 0.4778], ["O", "9b", 0.0544, 0.1515, 0.9385], ["F", "9b", 0.1295, 0.3977, 0.0729]], "relaxed_in": "r²SCAN", "starting_structure": "a calculated one from the Alexandria database"}, "values": {"sites": {"Sn": {"isomer_shift_mm_per_s": 3.34, "quadrupole_splitting_mm_per_s": 2.13, "Vzz_1e21_V_per_m2": -25.1, "asymmetry": 0.36, "Vzz_axis": "at 50° to its shortest bond (to F)"}}}, "ground_state": {"method": "r²SCAN", "program": "dft", "energy_above_hull_meV_per_atom": 163, "magnetic_order": "none"}, "notes_on_the_results": {"notes": ["By Löwdin's projections, Sn's valence shell holds 1.75 s and 1.21 p electrons, of which the p orbital along the axis of Vzz holds 0.57 electrons, and the two across it 0.32 each on average. These counts move charge from anions to cations, so they compare only between sites with like neighbours, and to about 0.03 electron. In our tests such counts followed large changes of a gradient, but not always those of about 10%. In a few test crystals an s electron was worth about +3.6 mm/s of shift, and a p electron −0.4."]}, "run_times": {"this_property": ["r²SCAN single point with electric field gradients (11 atoms, 200 k-points): 18 s on 4 vCPUs (AMD EPYC).", "r²SCAN single point (11 atoms, 200 k-points): 24 s on 4 vCPUs (AMD EPYC).", "Together these used 2.8 vCPU-minutes."]}}